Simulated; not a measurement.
{"formula": "NaSnN", "space_group": "P6_3mc", "property": "Mössbauer parameters", "of": {"nucleus": "119Sn"}, "method": {"name": "r²SCAN+rVV10", "program": "dft", "known_error": "In our tests its isomer shifts missed 27 measured ones by 0.12 mm/s on average, and its splittings were typically a quarter off, and too large for tin(II)."}, "notes": ["The parameters are for atoms at rest. Velocities are for the γ ray of 23.87 keV. The splitting has the sign of eQVzz, for the excited level's tabulated quadrupole moment Q of −132 mb (Stone, IAEA, INDC(NDS)-0833, 2021).", "The isomer shift is against CaSnO₃ or SnO₂, from the density at the nucleus by a straight line that is fitted to the measured shifts of 27 sites. How well it ranks similar crystals hasn't been tested.", "Spin–orbit coupling is left out, which can move the gradients at and beside Sn. In our tests it moved some heavy elements' by next to nothing, and Bi's in Bi₂Se₃ by over half.", "The remaining notes are on the crystal's structure and ground state.", "One of its competing phases is an azide, and r²SCAN makes azides too stable beside N₂. So an azide can seem stable though the real one would release energy by giving off N₂.", "The gap in r²SCAN+rVV10 is typically 20 to 30% too narrow, by our tests."], "values": {"sites": {"Sn": {"isomer_shift_mm_per_s": 1.96, "quadrupole_splitting_mm_per_s": 1.8, "Vzz_1e21_V_per_m2": -21.7, "asymmetry": 0, "Vzz_axis": "along c"}}}, "structure": {"cell": {"a": 3.32, "c": 10.806}, "sites": [["Na", "2b", "1/3", "2/3", 0], ["Sn", "2a", 0, 0, 0.2443], ["N", "2b", "1/3", "2/3", 0.6456]], "relaxed_in": "r²SCAN+rVV10", "starting_structure": "a measured one from the Crystallography Open Database"}, "ground_state": {"method": "r²SCAN+rVV10", "program": "dft", "energy_above_hull_meV_per_atom": 0, "magnetic_order": "none"}, "notes_on_the_results": {"notes": ["By Löwdin's projections, Sn's valence shell holds 1.39 s and 2.15 p electrons, of which the p orbital along the axis of Vzz holds 1.00 electrons, and the two across it 0.57 each on average. These counts move charge from anions to cations, so they compare only between sites with like neighbours, and to about 0.03 electron. In our tests such counts followed large changes of a gradient, but not always those of about 10%. In a few test crystals an s electron was worth about +3.6 mm/s of shift, and a p electron −0.4."]}, "run_times": {"this_property": ["r²SCAN+rVV10 single point with electric field gradients (6 atoms, 484 k-points): 9 s on 4 vCPUs (AMD EPYC).", "r²SCAN+rVV10 single point (6 atoms, 484 k-points): 10 s on 4 vCPUs (AMD EPYC).", "Together these used 76 vCPU-seconds."]}}